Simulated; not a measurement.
{"material": "amorphous La₀.₅Ti₀.₅O₁.₀₇N₀.₄₆ on monolayer MoS₂", "family": "amorphous insulators on monolayer channels", "design": {"channel": "MoS2", "host": "La", "guest": "Ti", "share": 0.5, "nitrogen": 0.3}, "what": "one periodic stack of amorphous La₀.₅Ti₀.₅O₁.₀₇N₀.₄₆ and monolayer MoS₂, with two interfaces", "formula": "La22Mo12Ti22H8N22O48S24", "method": "A stack is periodic, with one perfect trigonal prismatic sheet of 12 formula units between the two faces of a film of the insulator. The film was melted and quenched alone by the learned potential PET-MAD, with every mass set to 25 u, and four hydrogens on each face, which extra anions balance (two H₂O in an oxide). Restraints kept it within 21 Å, the anions apart, and each hydrogen on an anion near its face. That potential, with D3's dispersion, laid the sheet on the film and set the stack's height. Then r²SCAN+rVV10 relaxed its atoms for up to about eight steps at Γ, and r²SCAN at one other k-point lined up the sheet and the film's middle by the potentials at their atoms. The insulator's edges are medians over 6 cells of the glass alone, which PET-MAD quenched and r²SCAN relaxed. They are from PBE0 with 1/ε∞ of exact exchange, in one snapshot of PET-MAD's zero-point and 300 K vibrations. The sheet is cut from the 2H crystal, as r²SCAN+rVV10 relaxes that. Its edges are the free sheet's in HSE06, each moved as spin–orbit coupling moves r²SCAN's. The code is our DFT code, but for the crystal, the spin–orbit shifts and the glass's ε∞, which are VASP's.", "check_against_measurements": {"summary": "This method failed its check, against 20 barriers for holes by photoemission on MoS₂ and WS₂ of one or more layers. A change of insulator was 1.31 eV off (root mean square), where 0.5 was allowed and predicting no change gives 1.28. The values were 1.0 eV off, and the worst, one each of TiO₂ and ZnO, 2.5 eV. Three changes of channel on silica were 0.95 eV off, against 0.57. Six conduction edges by internal photoemission were from 0.4 eV too low to 1.4 eV too high. These figures are from before hydrogen was tethered to the anions in the melt. The channel's gap, which the barrier for electrons subtracts, is unchecked, as are the density, the permittivity and the bonds.", "properties": {}}, "caveats": ["The barriers rest on the dipoles of the film's faces, which the potential and the assumed amount of hydrogen set, and the standard errors leave that out. The potential feels no long-range field, and nothing keeps a film unpolarised. So a stack's barriers are for the film's middle, between faces whose own can differ by 2 eV. An insulator that is grown on a sheet may meet it quite differently, and its screening of the sheet's gap isn't included.", "A stack has a gap if r²SCAN gives it over 0.3 eV at its one k-point. The others are averaged in, and the mean is unsound if they are the majority.", "By our own rule, a cell is partly crystallised if its cations' strongest Bragg peak is over half a perfect crystal's. Glassy ones have 0.15 to 0.4 of it, and some lie between.", "The hybrid's gaps of these glasses can miss those of real films by about 2 eV either way. Silica's is 9.9 eV against a measured 8.9 (Afanas'ev and Stesmans, 2000).", "The quick quench leaves defects in some films, such as molecules of water, or silicon with under four anions."], "against_photoemission": "This very pair wasn't compared. In the check's TiO₂ on monolayer MoS₂, the barrier for holes is within 0.1 eV of one group's measured value. In the check's TiO₂ on multilayer MoS₂, the barrier for holes is 2.49 eV above one group's measured value. Those two groups' measurements conflict by about 2.5 eV, once the calculated change with thickness is allowed for. Nitrogen moves the valence edge, and this design may miss by another amount.", "this_stack": {"electron_barrier_ev": 2.455, "hole_barrier_ev": -0.726, "r2scan_gap_at_one_k_point_ev": 0.401}, "mean_of_all_stacks": {"electron_barrier_ev": 2.257, "hole_barrier_ev": -0.528, "percent_with_a_gap": 81.25}, "partly_crystallised": false, "strongest_bragg_peak_of_the_cations": 0.196, "closest_pair_across_without_hydrogen": {"atoms": "S–O", "angstrom": 2.98}, "hydrogens_on_no_anion": 0, "oxygens_with_two_or_more_hydrogens": 0, "quench_ps": 14.4, "structure_from_learned_potential": {"lattice_angstrom": [[11.0, 0.0, 0.0], [-5.5, 9.526, 0.0], [0.0, 0.0, 24.815]], "sites_fractional": [["Mo", 0.157, 0.6581, 0.0572], ["S", 0.8198, 0.3231, 0.997], ["S", 0.8253, 0.3249, 0.1212], ["Mo", 0.324, 0.9902, 0.0584], ["S", 0.9893, 0.656, 0.9951], ["S", 0.9915, 0.6583, 0.1209], ["Mo", 0.1588, 0.159, 0.0567], ["S", 0.8238, 0.8231, 0.9952], ["S", 0.8267, 0.8251, 0.1207], ["Mo", 0.3245, 0.4912, 0.0581], ["S", 0.9907, 0.1575, 0.9937], ["S", 0.9941, 0.1585, 0.1193], ["Mo", 0.4892, 0.8225, 0.0584], ["S", 0.1588, 0.4918, 0.9948], ["S", 0.1551, 0.4913, 0.119], ["Mo", 0.4917, 0.3271, 0.0593], ["S", 0.1585, 0.9903, 0.9948], ["S", 0.1574, 0.9924, 0.1191], ["Mo", 0.658, 0.6578, 0.0589], ["S", 0.3269, 0.3265, 0.9956], ["S", 0.323, 0.3245, 0.1208], ["Mo", 0.8274, 0.9908, 0.0578], ["S", 0.4917, 0.6579, 0.996], ["S", 0.4902, 0.6578, 0.1214], ["Mo", 0.6566, 0.158, 0.0591], ["S", 0.3252, 0.8253, 0.9949], ["S", 0.3224, 0.8226, 0.1209], ["Mo", 0.8232, 0.4919, 0.0588], ["S", 0.49, 0.1602, 0.9975], ["S", 0.4899, 0.1581, 0.1219], ["Mo", 0.9906, 0.8233, 0.0575], ["S", 0.6572, 0.4919, 0.996], ["S", 0.6586, 0.4926, 0.1223], ["Mo", 0.9907, 0.3236, 0.0572], ["S", 0.6589, 0.99, 0.9968], ["S", 0.6585, 0.9907, 0.1199], ["O", 0.5712, 0.7026, 0.8063], ["O", 0.9769, 0.5489, 0.7886], ["La", 0.8572, 0.5418, 0.2943], ["O", 0.9672, 0.9502, 0.387], ["Ti", 0.3342, 0.407, 0.2922], ["La", 0.5466, 0.4744, 0.8174], ["O", 0.062, 0.6805, 0.4911], ["La", 0.1632, 0.7624, 0.7552], ["O", 0.6429, 0.4539, 0.3621], ["O", 0.5286, 0.515, 0.726], ["Ti", 0.6522, 0.0255, 0.6758], ["O", 0.0775, 0.1328, 0.6169], ["La", 0.4058, 0.37, 0.4575], ["Ti", 0.2492, 0.9133, 0.276], ["N", 0.3097, 0.4583, 0.6567], ["Ti", 0.8527, 0.7661, 0.3931], ["N", 0.3201, 0.7151, 0.6034], ["O", 0.1275, 0.9571, 0.4889], ["La", 0.6903, 0.1174, 0.2382], ["O", 0.3635, 0.2619, 0.2898], ["Ti", 0.6704, 0.0108, 0.3902], ["N", 0.843, 0.8764, 0.6615], ["O", 0.8827, 0.1376, 0.5488], ["O", 0.5718, 0.0639, 0.8939], ["O", 0.9128, 0.0124, 0.8176], ["La", 0.5553, 0.2888, 0.591], ["O", 0.9743, 0.3894, 0.4822], ["O", 0.2422, 0.639, 0.4179], ["La", 0.7922, 0.1361, 0.8412], ["Ti", 0.4387, 0.9242, 0.5721], ["Ti", 0.8838, 0.0285, 0.6139], ["N", 0.6011, 0.9322, 0.6115], ["La", 0.9973, 0.0737, 0.4744], ["N", 0.3092, 0.9994, 0.8159], ["O", 0.9302, 0.1928, 0.2329], ["Ti", 0.3626, 0.3604, 0.7094], ["N", 0.5399, 0.9881, 0.7913], ["O", 0.3365, 0.6761, 0.7218], ["Ti", 0.233, 0.3216, 0.6032], ["La", 0.5236, 0.6925, 0.652], ["Ti", 0.9379, 0.5693, 0.6215], ["O", 0.6621, 0.1746, 0.4115], ["O", 0.8336, 0.3933, 0.5822], ["La", 0.4992, 0.1969, 0.3322], ["Ti", 0.2087, 0.5647, 0.6476], ["Ti", 0.9387, 0.3212, 0.5514], ["O", 0.5743, 0.1158, 0.5396], ["N", 0.4395, 0.9857, 0.2613], ["O", 0.0951, 0.9374, 0.2448], ["O", 0.2918, 0.353, 0.8615], ["N", 0.3776, 0.5116, 0.3648], ["La", 0.1659, 0.1098, 0.8042], ["N", 0.4932, 0.8538, 0.3733], ["La", 0.8147, 0.8285, 0.7616], ["Ti", 0.5571, 0.1736, 0.4717], ["O", 0.8807, 0.9001, 0.5556], ["La", 0.6637, 0.7809, 0.5028], ["O", 0.2592, 0.9775, 0.3438], ["N", 0.6892, 0.8838, 0.241], ["O", 0.6291, 0.8736, 0.72], ["O", 0.3855, 0.8572, 0.5028], ["O", 0.4323, 0.6067, 0.4775], ["La", 0.2424, 0.8694, 0.4237], ["Ti", 0.0584, 0.358, 0.264], ["O", 0.6044, 0.1652, 0.6933], ["O", 0.3294, 0.9623, 0.7067], ["Ti", 0.4479, 0.0881, 0.7536], ["N", 0.9457, 0.3908, 0.8792], ["Ti", 0.9977, 0.7939, 0.5176], ["N", 0.6969, 0.3263, 0.8102], ["N", 0.8362, 0.7163, 0.472], ["O", 0.9412, 0.6573, 0.3813], ["La", 0.9501, 0.0258, 0.2931], ["O", 0.7915, 0.727, 0.3194], ["O", 0.9415, 0.2808, 0.7773], ["Ti", 0.4292, 0.6742, 0.4055], ["La", 0.2306, 0.6066, 0.5156], ["O", 0.0615, 0.9142, 0.7438], ["N", 0.7893, 0.5665, 0.6536], ["La", 0.4146, 0.7463, 0.2714], ["La", 0.8391, 0.3564, 0.7196], ["N", 0.0498, 0.562, 0.6783], ["O", 0.9904, 0.4396, 0.3125], ["N", 0.1171, 0.4162, 0.5848], ["O", 0.7752, 0.0707, 0.3306], ["O", 0.7771, 0.6015, 0.8437], ["N", 0.1213, 0.2827, 0.3148], ["O", 0.224, 0.3228, 0.7585], ["Ti", 0.4107, 0.9321, 0.8493], ["La", 0.8331, 0.4962, 0.4537], ["Ti", 0.5975, 0.5887, 0.3396], ["Ti", 0.4708, 0.7778, 0.7762], ["N", 0.5177, 0.5659, 0.2747], ["La", 0.1469, 0.4546, 0.8164], ["La", 0.1019, 0.4039, 0.3893], ["O", 0.7598, 0.9872, 0.4477], ["O", 0.3569, 0.0203, 0.5968], ["O", 0.7007, 0.3114, 0.2761], ["Ti", 0.8519, 0.4828, 0.843], ["O", 0.1943, 0.7321, 0.2797], ["N", 0.6056, 0.3501, 0.4938], ["N", 0.2468, 0.4827, 0.2393], ["O", 0.8387, 0.1416, 0.664], ["O", 0.6397, 0.6529, 0.5818], ["O", 0.1694, 0.2861, 0.4495], ["O", 0.6435, 0.7136, 0.4032], ["O", 0.3383, 0.2389, 0.6512], ["O", 0.411, 0.24, 0.7592], ["O", 0.3963, 0.1344, 0.4357], ["Ti", 0.8166, 0.7319, 0.615], ["O", 0.3539, 0.3389, 0.5506], ["N", 0.3209, 0.741, 0.8263], ["La", 0.1675, 0.9839, 0.6469], ["N", 1.0, 0.7532, 0.5937], ["H", 0.681, 0.797, 0.2599], ["H", 0.2811, 0.488, 0.2009], ["H", 0.6996, 0.8628, 0.2018], ["H", 0.0944, 0.9443, 0.2059], ["H", 0.6195, 0.2509, 0.8339], ["H", 0.2944, 0.3511, 0.9006], ["H", 0.5649, 0.0974, 0.9292], ["H", 0.9711, 0.4015, 0.919]]}, "structure_after_r2scan": {"lattice_angstrom": [[11.0, 0.0, 0.0], [-5.5, 9.526, 0.0], [0.0, 0.0, 24.815]], "sites_fractional": [["Mo", 0.0952, 0.5762, 0.0584], ["S", 0.7622, 0.2435, 0.9964], ["S", 0.7617, 0.2429, 0.1208], ["Mo", 0.2627, 0.9095, 0.0579], ["S", 0.9285, 0.5754, 0.9949], ["S", 0.9284, 0.5772, 0.1214], ["Mo", 0.0952, 0.0766, 0.0574], ["S", 0.762, 0.743, 0.9941], ["S", 0.7625, 0.743, 0.1209], ["Mo", 0.2628, 0.4099, 0.0588], ["S", 0.9281, 0.0765, 0.9945], ["S", 0.9285, 0.0745, 0.1207], ["Mo", 0.4281, 0.7426, 0.0578], ["S", 0.0976, 0.41, 0.9962], ["S", 0.0948, 0.4091, 0.1215], ["Mo", 0.4287, 0.2431, 0.0585], ["S", 0.0957, 0.9096, 0.9945], ["S", 0.0947, 0.909, 0.1192], ["Mo", 0.5968, 0.5769, 0.0575], ["S", 0.2629, 0.2439, 0.9955], ["S", 0.2613, 0.2423, 0.1218], ["Mo", 0.7615, 0.9087, 0.0576], ["S", 0.4288, 0.576, 0.9949], ["S", 0.4322, 0.5779, 0.1202], ["Mo", 0.5934, 0.0756, 0.0582], ["S", 0.2614, 0.7423, 0.9948], ["S", 0.2624, 0.7431, 0.1215], ["Mo", 0.7618, 0.4105, 0.0584], ["S", 0.4273, 0.0769, 0.9954], ["S", 0.4276, 0.0761, 0.1217], ["Mo", 0.9277, 0.7422, 0.0573], ["S", 0.5952, 0.4088, 0.995], ["S", 0.5955, 0.4106, 0.1215], ["Mo", 0.9293, 0.2424, 0.0584], ["S", 0.5943, 0.9087, 0.9953], ["S", 0.5937, 0.9091, 0.1206], ["O", 0.5881, 0.7167, 0.8081], ["O", 0.9863, 0.571, 0.794], ["La", 0.9072, 0.5908, 0.2934], ["O", 0.9829, 0.9776, 0.3867], ["Ti", 0.3585, 0.4375, 0.2871], ["La", 0.5455, 0.4875, 0.8204], ["O", 0.0846, 0.7139, 0.4872], ["La", 0.1832, 0.7804, 0.7558], ["O", 0.6268, 0.4736, 0.3729], ["O", 0.5512, 0.538, 0.7253], ["Ti", 0.6694, 0.0451, 0.6763], ["O", 0.0984, 0.1582, 0.6156], ["La", 0.4329, 0.3994, 0.4571], ["Ti", 0.2687, 0.9475, 0.2753], ["N", 0.3276, 0.4818, 0.658], ["Ti", 0.8673, 0.793, 0.3937], ["N", 0.3398, 0.7363, 0.6024], ["O", 0.1475, 0.9884, 0.4883], ["La", 0.7151, 0.1522, 0.2475], ["O", 0.3866, 0.2917, 0.2838], ["Ti", 0.6928, 0.0468, 0.3921], ["N", 0.8643, 0.9086, 0.6599], ["O", 0.9003, 0.1671, 0.549], ["O", 0.5965, 0.0628, 0.8961], ["O", 0.9305, 0.0222, 0.8127], ["La", 0.5612, 0.2924, 0.5937], ["O", 0.991, 0.423, 0.4887], ["O", 0.2627, 0.6693, 0.4158], ["La", 0.8025, 0.1375, 0.8309], ["Ti", 0.4525, 0.9385, 0.5728], ["Ti", 0.905, 0.0607, 0.6129], ["N", 0.6186, 0.9532, 0.6122], ["La", 0.0198, 0.107, 0.4751], ["N", 0.3308, 0.0254, 0.8184], ["O", 0.9483, 0.2165, 0.2273], ["Ti", 0.3836, 0.3863, 0.7098], ["N", 0.5531, 0.0022, 0.7892], ["O", 0.358, 0.6995, 0.7228], ["Ti", 0.2544, 0.3436, 0.6038], ["La", 0.5422, 0.7131, 0.6529], ["Ti", 0.9544, 0.6022, 0.6276], ["O", 0.6913, 0.2142, 0.4125], ["O", 0.8465, 0.4148, 0.5949], ["La", 0.5179, 0.2363, 0.3356], ["Ti", 0.225, 0.5844, 0.6463], ["Ti", 0.9523, 0.3494, 0.5569], ["O", 0.5913, 0.1348, 0.5405], ["N", 0.456, 0.0097, 0.258], ["O", 0.1089, 0.9632, 0.2434], ["O", 0.3016, 0.369, 0.8666], ["N", 0.3967, 0.552, 0.3589], ["La", 0.181, 0.1271, 0.8032], ["N", 0.5128, 0.8933, 0.3752], ["La", 0.8341, 0.8363, 0.753], ["Ti", 0.5803, 0.2001, 0.4733], ["O", 0.9021, 0.9291, 0.5545], ["La", 0.6796, 0.8092, 0.5037], ["O", 0.2844, 0.0143, 0.3425], ["N", 0.7174, 0.9158, 0.2422], ["O", 0.6511, 0.8942, 0.7217], ["O", 0.4045, 0.8781, 0.5025], ["O", 0.4518, 0.6339, 0.4749], ["La", 0.2666, 0.8999, 0.4237], ["Ti", 0.0813, 0.3791, 0.2593], ["O", 0.6206, 0.185, 0.6913], ["O", 0.3457, 0.9871, 0.7079], ["Ti", 0.4684, 0.1126, 0.7534], ["N", 0.9416, 0.3818, 0.8804], ["Ti", 0.0174, 0.8227, 0.5155], ["N", 0.711, 0.3225, 0.8024], ["N", 0.8519, 0.7438, 0.4705], ["O", 0.9566, 0.6798, 0.3802], ["La", 0.9688, 0.0491, 0.2947], ["O", 0.8108, 0.7476, 0.3184], ["O", 0.9683, 0.3048, 0.7738], ["Ti", 0.4495, 0.7071, 0.4045], ["La", 0.2444, 0.6274, 0.5137], ["O", 0.0806, 0.9323, 0.7418], ["N", 0.8222, 0.6217, 0.6635], ["La", 0.4306, 0.7751, 0.2743], ["La", 0.8583, 0.3776, 0.7171], ["N", 0.0743, 0.5939, 0.6808], ["O", 0.0186, 0.4654, 0.3073], ["N", 0.1344, 0.4398, 0.5868], ["O", 0.8017, 0.1076, 0.3323], ["O", 0.7547, 0.5598, 0.8645], ["N", 0.1441, 0.306, 0.3101], ["O", 0.258, 0.36, 0.7638], ["Ti", 0.4312, 0.952, 0.8484], ["La", 0.8522, 0.5218, 0.4529], ["Ti", 0.6147, 0.6183, 0.3384], ["Ti", 0.4885, 0.7936, 0.777], ["N", 0.5387, 0.5956, 0.2714], ["La", 0.1613, 0.4725, 0.8176], ["La", 0.1303, 0.4345, 0.3852], ["O", 0.7789, 0.018, 0.449], ["O", 0.3733, 0.039, 0.598], ["O", 0.7274, 0.3527, 0.2806], ["Ti", 0.8516, 0.4742, 0.8443], ["O", 0.2033, 0.7627, 0.2806], ["N", 0.6287, 0.3749, 0.4964], ["N", 0.267, 0.5148, 0.2347], ["O", 0.8561, 0.1663, 0.6639], ["O", 0.6602, 0.6796, 0.5816], ["O", 0.1931, 0.3185, 0.4469], ["O", 0.6632, 0.75, 0.3995], ["O", 0.3551, 0.2616, 0.6511], ["O", 0.427, 0.2609, 0.7591], ["O", 0.4207, 0.1621, 0.436], ["Ti", 0.8387, 0.7655, 0.6134], ["O", 0.3721, 0.3625, 0.5502], ["N", 0.3387, 0.7591, 0.8286], ["La", 0.182, 0.004, 0.6477], ["N", 0.0178, 0.7762, 0.5912], ["H", 0.6975, 0.8165, 0.2514], ["H", 0.3123, 0.534, 0.1977], ["H", 0.7456, 0.9254, 0.2025], ["H", 0.0978, 0.9571, 0.2047], ["H", 0.6271, 0.2638, 0.8273], ["H", 0.3006, 0.3622, 0.9054], ["H", 0.6075, 0.1281, 0.924], ["H", 0.9545, 0.3781, 0.9208]]}, "definitions": "The barrier for holes is the channel's valence edge less the insulator's, and that for electrons is the insulator's conduction edge less the channel's. By our own rule, the glass's valence edge passes over one filled level for every 20 anions, which in oxides usually puts it 0.2 to 0.7 eV under the highest, and with nitrogen can put it further. Its conduction edge passes over up to as many empty levels that are spread over fewer than ten atoms.", "run_times": ["r²SCAN and HSE06 on the channel in our DFT code, 2 runs (3 to 12 atoms): 8 to 30 s each on 16 vCPUs (AMD EPYC, Intel Xeon).", "melt, quench and vibrations of the glass with PET-MAD, 6 runs (101 atoms): 1,423 to 3,233 s each on 4 vCPUs (AMD EPYC).", "r²SCAN relaxation of the glass in our DFT code, 6 runs (101 atoms): 284 to 689 s each on 16 vCPUs (AMD EPYC, Intel Xeon).", "levels of the glass in our DFT code, once with HSE06 and twice with dielectric-dependent PBE0, 6 runs (101 atoms): 313 to 1,144 s each on 16 vCPUs (AMD EPYC, Intel Xeon).", "melt and quench of the film with PET-MAD, 16 runs (122 atoms): 1,397 to 2,246 s each on 4 vCPUs (AMD EPYC).", "relaxation of the sheet on the film with PET-MAD and D3, 16 runs (158 atoms): 361 to 714 s each on 4 vCPUs (AMD EPYC).", "r²SCAN+rVV10 relaxation of the stack in our DFT code, 16 runs (158 atoms): 100 to 171 s each on 16 vCPUs (AMD EPYC, Intel Xeon)."]}